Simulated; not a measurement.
{"formula": "ZrNb2Mn3", "space_group": "P4/mmm", "property": "magnetic moments under pressure", "method": {"name": "r²SCAN, from cells of slightly less and more volume with the shape and atoms relaxed, at 0 K", "program": "dft", "known_error": "In our tests of r²SCAN on three strongly magnetic metals, the net moment's fall with pressure was within 12% of the measured one in two of them, but three times too small in YFe₂, and in 29 crystals whose d ln m/d ln V was 1 or more, another meta-GGA found no magnetic order in half, and typically differed by a factor of two in the rest."}, "notes": ["r²SCAN can give V, Cr or Mn moments that are too large, or that the real metal lacks, and may then make it far too soft. In one test, on ten metals in which a third or more of the atoms were of those elements and had at least 1 μB, three bulk moduli were 24 to 43% below the measured ones, and the rest within 18%.", "The remaining notes are on the crystal's structure and ground state.", "r²SCAN can give a metal moments that are too large, or that the real one lacks, and can choose the wrong order.", "r²SCAN's large moments on Mn made several metals' volumes over 5% too large in our tests."], "caution": "The crystal's structure or ground state is in some doubt; see the notes after the results.", "values": {"log_moment_slope_with_log_volume": 1.77, "hydrostatic_bulk_modulus_GPa": 94.3}, "structure": {"cell": {"a": 3.177, "c": 9.89}, "sites": [["Zr", "1a", 0, 0, 0], ["Nb", "2g", 0, 0, 0.3412], ["Mn", "1d", 0.5, 0.5, 0.5], ["Mn", "2h", 0.5, 0.5, 0.1978]], "relaxed_in": "r²SCAN", "starting_structure": "a calculated one from the Alexandria database"}, "ground_state": {"method": "r²SCAN", "program": "dft", "energy_above_hull_meV_per_atom": 148, "magnetic_order": "ferrimagnetic", "kind_of_order_is_decided_in_this_method": false}, "notes_on_the_results": {"notes": ["With 2% less and more volume (steps of 0.02 in ln V), and the shape and atoms relaxed, in the same magnetic order, the pressure changes by +1.89 and −1.88 GPa, which is a bulk modulus of 94.3 GPa. Each 1% of volume changes a by 0.35% and c by 0.29%.", "The integral of the spin density's size, which is 2.20 μB per atom, changes by −3.77% when squeezed and by +3.32% when stretched, so d ln m/d ln V is 1.77. The net moment changes by −0.119 and +0.082 μB per formula unit.", "The remaining notes are on the crystal's structure and ground state.", "The magnetic order is undecided, since the lowest states are too close to rank with confidence."]}, "run_times": {"this_property": ["r²SCAN relaxation in a fixed cell, 7 runs (6 atoms, 864 k-points, spin-polarised): from 8 s (2 steps) to 17 s (3 steps) on 16 vCPUs (AMD EPYC), summing to 83 s."]}}